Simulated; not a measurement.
{"property": "core-level binding energies and their shifts (XPS)", "surface": "bare amorphous InGaZnO₄", "species": "HCl (hydrogen chloride), after a reaction on the surface. It is split into Cl (bonded to the surface's Zn) and H (bonded to the surface's O). Within the adsorbate 1 Cl–H bond opened.", "structure_from": "r²SCAN+rVV10 in our DFT code relaxed it, after a search with a learned potential. That search was for the whole adsorbate and met this product on the way, so other products may lie lower, and the barrier to it wasn't calculated. In that functional it lies at -2.61 eV from the clean slab and the free adsorbate.", "series": ["Core levels of the products of the adsorption of the hydrides of Si, P, S and Cl on bare amorphous InGaZnO₄, changing the element", "Core levels of the products of the adsorption of the hydrogen halides on bare amorphous InGaZnO₄, changing the halogen", "Core levels of the products of the adsorption of chlorinating gases on bare amorphous InGaZnO₄, changing the gas"], "slab": "The slab was cut from a glass that the learned potential PET-MAD-S 1.6 quenched from the melt, and that r²SCAN+rVV10 relaxed to zero stress. Its lower part is held, and carries three split water molecules. That potential placed the water, and annealed the slab, and r²SCAN+rVV10 then chose among several forms. Here its cell has 51 O, 12 Zn, 12 In, 12 Ga, 7 H and Cl in all, on 1.16 nm², which makes 0.86 of the added species per nm². This is one patch of 1.2 nm² of one glass, whose sites differ from each other and from other patches'.", "definition": "A binding energy is the energy that takes one electron out of that atom's core shell, with the other electrons relaxed and the nuclei held, as in the main line of an X-ray photoelectron spectrum (XPS). It counts from the clean face's vacuum level, with the substrate's own lines held where they are on the clean face, as spectra are aligned in practice. A measured spectrum counts from the sample's Fermi level, and so lies several eV lower, so it's the distances between the lines here, the substrate's included, that compare with one. A shift is this line less the other, so that a positive one is a higher binding energy. Its initial-state part is the change in the depth of the shell's Kohn–Sham level without a hole, and its final-state part is the rest, which is negative where the hole is better screened. Satellites, multiplets and vibrations are left out.", "method": "Plane-wave PAW DFT in VASP 6.6.1, in r²SCAN, HSE06 and PBEsol, all on that one structure, with a cutoff of 450 eV, real-space projectors, Gaussian smearing of 0.05 eV, the Γ point, and the Coulomb kernel cut off across the vacuum. The PAW files are O, Zn, In_d, Ga_d, H and Cl_GW. Each energy is the difference of two self-consistent total energies, with and without the hole (ΔSCF). The hole is spherical and has no spin, and the rest of the core is frozen. The runs have no spin. The electron leaves the slab. Our own classical correction turns the thin slab, with a hole in every cell, into a thick solid with one hole. It treats the hole as a charge in a layered dielectric (after Komsa and Pasquarello, Phys. Rev. Lett. 110, 095505, 2013), whose permittivity is the slab's own answer to a field in r²SCAN. With a hole the bands' fillings are held, with few or no empty bands, so VASP's warnings of too few bands and of their order are expected. The energy is minimised until a step gains under 3 meV, or for at most 16 steps (twice, if those still gain over 30), in PBEsol from the ground state's orbitals, and then in each other functional from the last one's. That aims at the state which grows out of the ground state, though where the hole pulls an empty level down, electrons can drift into it. Charges are Bader's, from critic2, and count the hole's own. They're only a rough guide to a shift, since a hole makes its atom's basin swell, and the border between two atoms of one element moves easily. So a species' gain of Bader electrons overstates what the hole draws from the slab, most of all where its atom is bonded to the surface. A bond here is a distance within about 0.4 Å of the sum of two covalent radii.", "scale": "The calculation gives only differences, so each functional is made to match one measured line of each element, which no shift depends on: Cl 2p3/2 at 207.39 eV in HCl gas (as given by Beach, 1985); Zn 2p3/2 at 1021.8 eV from the Fermi level in zinc (as given by the X-Ray Data Booklet), with HSE06 made to match r²SCAN on ZnMe2 gas instead; O 1s at 539.9 eV in H2O gas (as given by Ozaki et al., 2016); Ga 2p3/2 at 1116.4 eV from the Fermi level in gallium (as given by the X-Ray Data Booklet), with HSE06 made to match r²SCAN on GaMe3 gas instead; In 3d5/2 at 443.9 eV from the Fermi level in indium (as given by the X-Ray Data Booklet), with HSE06 made to match r²SCAN on InMe3 gas instead. ", "known_errors": "Our lab check was on OH, water and small molecules on oxides, half of them on TiO₂. r²SCAN missed 14 measured shifts between two lines of one element in one sample by 0.30 eV on average, or 11% of their mean size (HSE06 by 0.31 eV and PBEsol by 0.29 eV), and by 1.1 at most, and had the right sign in 14 of the 14 of 0.2 eV or more. It missed 4 distances between lines of unlike elements by 0.34 eV on average, or 0.16% (HSE06 by 0.26 eV and PBEsol by 0.53 eV), and by 0.5 at most. That met our own marks. It had no case like this one, with such a species on this sort of substrate, so these values' errors may be larger. The scale of Zn, Ga and In is set in a metallic crystal, and carries over to other materials less well. On such scales r²SCAN's binding energies of gases were off from measurements by -0.1 to +0.1 eV for Sn, -1.2 to -0.3 eV for Ti, -1.1 to -0.3 eV for Cr, +0.3 to +0.4 eV for Fe and +0.2 to +0.9 eV for Co (at most 0.3%), and no other element was tested. A distance between such a line and another element's has that error too, and shifts between like compounds should be surer. On the molecules by which we chose the PAW files, r²SCAN's shifts differed on average from those of all-electron PySCF, whose whole core relaxes, by 0.09 eV for Cl (3%; 7 molecules; 0.03 eV in the final-state part alone), 0.14 eV for Zn (6%; 3 molecules; 0.29 eV in the final-state part alone), 0.03 eV for O (2%; 8 molecules; 0.05 eV in the final-state part alone), 0.04 eV for Ga (2%; 4 molecules; 0.29 eV in the final-state part alone) and 0.04 eV for In (2%; 3 molecules; 0.08 eV in the final-state part alone). In tests on a few insulators and semiconductors, a line moved by 0.03 eV on average and 0.16 at most with the holes twice as far apart, at the same coverage (21 holes, in PBEsol); by 0.03 eV on average and 0.10 at most with a thicker slab (9 holes, in PBEsol); by 0.01 eV on average and 0.08 at most with a finer k-mesh (15 holes, in PBEsol); by 0.03 eV on average and 0.13 at most with a cutoff of 600 eV and exact projectors (9 holes, in r²SCAN). Between our thin slabs of one compound, the distance of the substrate's own lines from each other varies by up to about 0.4 eV (0.7 in SrTiO₃). No shift of a surface species from a free molecule was checked against measurements, and such a one also has the error of the face's vacuum level. The lines are for this coverage, and include the field of the species in the other cells. In three PBEsol tests outside metals, a quarter of the coverage moved a line by 0.14 to 0.37 eV, or 14 to 27% of the species' change to the vacuum level. A line also depends on its structure: bonds 0.02 Å shorter moved one molecule's Hf 4f by 0.22 eV.", "substrate": {"about": "Its own lines are of a hole on one atom near the clean slab's middle, which is only 5 Å under its outermost atoms, moved by their initial-state shifts to the mean of that element's atoms there.", "binding_energy_eV": {"In 3d5/2": {"r²SCAN": 450.38, "HSE06": 450.5, "PBEsol": 450.19}, "Ga 2p3/2": {"r²SCAN": 1123.01, "HSE06": 1123.15, "PBEsol": 1122.76}, "Zn 2p3/2": {"r²SCAN": 1027.16, "HSE06": 1027.3, "PBEsol": 1027.0}, "O 1s": {"r²SCAN": 536.04, "HSE06": 536.05, "PBEsol": 536.09}}, "standard_deviation_of_those_atoms'_levels_in_r²SCAN_eV": {"In": 0.25, "Ga": 0.2, "Zn": 0.23, "O": 0.27}, "electronic_permittivity_in_the_slab's_middle_in_r²SCAN": 4.2, "change_of_the_vacuum_level_from_the_clean_face's_in_r²SCAN_eV": -0.09}, "lines": [{"line": "Cl 2p3/2", "atom": "Cl1", "which_is": "Cl, bonded to 2 Zn of the surface", "atoms_like_it_with_itself": 1, "bond_lengths_ang": {"surface Zn": [2.31, 2.4]}, "height_over_the_clean_face's_outermost_heavy_atom_ang": 0.3, "binding_energy_eV": {"r²SCAN": 204.56, "HSE06": 204.58, "PBEsol": 204.54}, "shifts": [{"from": "free HCl's Cl bonded to H", "eV": {"r²SCAN": -2.83, "HSE06": -2.81, "PBEsol": -2.85}, "initial-state_part_in_r²SCAN_eV": -0.18, "final-state_part_in_r²SCAN_eV": -2.65}], "in_r²SCAN": {"bader_charge_without_and_with_the_hole_e": [-0.62, 0.07], "species'_gain_of_bader_electrons_with_the_hole": 0.31, "correction_for_the_hole's_images_already_included_eV": 2.76}}, {"line": "Zn 2p3/2", "atom": "Zn2", "which_is": "surface Zn bonded to 3 O, and to Cl of the species", "atoms_like_it_with_itself": 2, "bond_lengths_ang": {"O": [1.95, 1.97, 2.05], "species Cl": [2.31]}, "height_over_the_clean_face's_outermost_heavy_atom_ang": -1.5, "binding_energy_eV": {"r²SCAN": 1027.5, "HSE06": 1027.63, "PBEsol": 1027.35}, "shifts": [{"from": "the substrate's own line", "eV": {"r²SCAN": 0.34, "HSE06": 0.33, "PBEsol": 0.36}, "initial-state_part_in_r²SCAN_eV": 0.18, "final-state_part_in_r²SCAN_eV": 0.16}], "in_r²SCAN": {"bader_charge_without_and_with_the_hole_e": [1.27, 1.85], "correction_for_the_hole's_images_already_included_eV": 2.56}}, {"line": "O 1s", "atom": "O3", "which_is": "surface O bonded to H, Ga and In", "atoms_like_it_with_itself": 1, "bond_lengths_ang": {"H": [0.98], "Ga": [1.9], "In": [2.13]}, "hydrogen_bonds": ["donated to O, 2.01 Å from the H"], "height_over_the_clean_face's_outermost_heavy_atom_ang": -0.3, "binding_energy_eV": {"r²SCAN": 538.31, "HSE06": 538.39, "PBEsol": 538.24}, "shifts": [{"from": "the substrate's own line", "eV": {"r²SCAN": 2.27, "HSE06": 2.34, "PBEsol": 2.15}, "initial-state_part_in_r²SCAN_eV": 1.35, "final-state_part_in_r²SCAN_eV": 0.92}], "in_r²SCAN": {"bader_charge_without_and_with_the_hole_e": [-1.25, -0.79], "correction_for_the_hole's_images_already_included_eV": 2.64}}], "agreement_of_the_functionals": {"shifts_whose_sign_they_agree_on": 3, "shifts_whose_sign_they_disagree_on": 0, "their_mean_span": "0.08 eV, or 5% of the shifts' mean size"}, "clean_face's_top_atoms'_binding_energies_in_r²SCAN_eV": ["Zn bonded to 3 O, 3.0 Å deep: 1027.48", "Zn bonded to 3 O, 1.9 Å deep: 1028.13", "O bonded to Ga and In, 0.0 Å deep: 535.19", "O bonded to 2 Ga and Zn, 3.1 Å deep: 536.43", "O bonded to Zn and 2 Ga, 0.9 Å deep: 537.14", "O bonded to Ga, Zn and In, 2.0 Å deep: 536.06", "O bonded to Ga, Zn and In, 2.1 Å deep: 536.50", "O bonded to 3 Ga, 2.8 Å deep: 535.98", "O bonded to 3 Ga, 1.5 Å deep: 537.15", "O bonded to 2 Ga, 0.4 Å deep: 535.70"], "structure": {"about": "In Å, with z along the outward normal. The atoms with lines are numbered, and the rest of the species and the slab's nearest atoms follow.", "cell_ang": [[10.829, 0.0, 0.0], [0.318, 10.751, 0.0], [0.0, 0.0, 22.0]], "atoms": ["Cl1 0.00 0.00 0.00", "Zn2 -1.04 0.85 -1.87", "O3 0.97 4.39 -0.60", "H 0.29 3.71 -0.79", "Ga 0.56 5.85 -1.75", "O -0.75 2.75 -2.22", "O -2.91 0.63 -2.46", "O 0.20 -0.39 -2.91", "In 2.68 3.75 -1.68", "Zn 1.01 -1.62 -1.45", "O 1.94 5.44 -2.89", "O -1.31 5.70 -1.93", "Ga -3.41 -1.11 -2.16", "O 1.96 2.16 -2.69", "In 0.43 2.69 -4.09", "O 0.29 7.56 -1.18", "Ga -0.28 -0.79 -4.62", "Zn 2.19 0.30 -2.75", "O -0.23 1.00 -5.20", "Ga -1.90 4.12 -2.68", "O -2.13 -2.20 -3.13"]}, "run_times": ["the ground state of a slab in VASP, in PBEsol and then r²SCAN and then HSE06, with its answer to a field (95 atoms): 1,324 s on 16 vCPUs (AMD EPYC).", "a core hole of a slab in VASP, in PBEsol and then r²SCAN and then HSE06, 3 runs (95 atoms): 600 to 852 s each on 16 vCPUs (AMD EPYC, Intel Xeon)."]}